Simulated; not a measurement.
{"formula": "NiAgAu", "space_group": "P4/nmm", "property": "magnetic ground state among collinear orders", "method": {"name": "r²SCAN", "program": "dft", "known_error": "On metals of V to Ni other than oxides and halides in our tests, it told rightly whether a magnet has a net moment or is an antiferromagnet in 82 of 96, made strong magnets' net moments 14% too large on average, and gave moments to 13 of 22 that have no magnetic order. Its competing phases and elements may have used any of our builds. Put on one zero, their energies agreed within 0.13 meV per atom in nine of ten, but about one magnetic run in fifty ended in another state."}, "notes": ["The moments are spins alone, and a site's is that within a sphere whose radius is about 0.4 of its atom's shortest bond.", "The values with spin–orbit coupling rest on a further run, with no atom moved and the spins started along c. All the others leave it out.", "Moments that are too large can reverse the polarisation's sign, as they do in iron.", "In our tests r²SCAN made most magnetic metals' net moments too large, a few by over half. A weak moment can be several times too large, and even a large one may not be real."], "caution": "Some of these results are doubtful; see the notes after them.", "structure": {"origin_choice": 2, "cell": {"a": 2.879, "c": 10.936}, "sites": [["Ni", "2c", 0.25, 0.25, 0.057], ["Ag", "2c", 0.25, 0.25, 0.4054], ["Au", "2c", 0.25, 0.25, 0.7862]], "relaxed_in": "r²SCAN", "starting_structure": "a calculated one from the Alexandria database"}, "values": {"magnetic_order": "ferromagnetic", "kind_of_order_is_decided_in_this_method": false, "net_moment_μB_per_formula_unit": 0.65, "magnetisation_T": 0.17, "site_moments_μB": {"Ni": 0.71}, "spin_polarisation_at_fermi_level_percent": -53, "with_spin_orbit": {"sizes_of_spin_moments_μB": {"Ni": 0.75}, "net_spin_moment_μB_per_formula_unit": 0.71}, "without_it_on_the_same_k_points": {"sizes_of_spin_moments_μB": {"Ni": 0.76}, "net_spin_moment_μB_per_formula_unit": 0.73}, "list_of_orders": [{"order": "spins opposed in none of the Ni–Ni pairs at 2.39 Å and all at 9.82 Å", "energy_meV_per_magnetic_atom": -0.5}, {"order": "parallel spins", "energy_meV_per_magnetic_atom": 0}, {"order": "spins opposed in 1/4 of the Ni–Ni pairs at 2.39 Å and 3/4 at 9.82 Å", "energy_meV_per_magnetic_atom": 33}, {"order": "spins opposed in 1/4 of the Ni–Ni pairs at 2.39 Å and 1/4 at 9.82 Å (0.6 μB on Ni)", "energy_meV_per_magnetic_atom": 34}]}, "ground_state": {"method": "r²SCAN", "program": "dft", "energy_above_hull_meV_per_atom": 91}, "notes_on_the_results": {"notes": ["By their coarse meshes of k-points, the list's energies can be several meV off.", "The polarisation is averaged over about 0.1 eV, and is negative since it favours the minority spin.", "The magnetic order is undecided, since the lowest states are too close to rank with confidence. One of them has opposed spins and no net moment, and the values are for another.", "No state is clearly lower than this one, of those found from ten collinear starts. The list's distances and energies, per Ni, are from rougher runs with fewer k-points, on the structure relaxed from parallel spins. With the full k-points, and relaxed only where that promised a gain, the best other state lies 0.2 meV per Ni lower. That is so slight that parallel spins are shown by convention. The list leaves out further states, from +43 up."]}}